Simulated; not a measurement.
{"formula": "K2Zn(CN)4", "space_group": "Fd-3m", "property": "the elastic constants, and the bulk, shear and Young's moduli", "method": {"name": "small strains, starting from the crystal as relaxed in MS2", "program": "VASP 6.6.1", "run_in": "MS2", "as_run": ["VASP strained the relaxed crystal, in MS2."], "in_general": "The cell is strained slightly along each independent direction, its atoms are relaxed, and the elastic constants are read from the stresses, in the ground state's own method and magnetic order. The moduli are Hill's means for a dense polycrystal at 0 K. They say how a perfect crystal gives at first, and nothing of when it yields or breaks. Our DFT code, VASP or ABINIT gives the forces and stresses, and our own scripts fit the constants to them. Outside our DFT code they also relax the atoms, and they correct VASP's stress for its cutoff."}, "notes": ["VASP strained the relaxed crystal, in MS2."], "values": {"bulk_modulus_in_GPa": 18, "shear_modulus_in_GPa": 4, "Young's_modulus_in_GPa": 12}, "structure": {"origin_choice": 2, "cell": {"a": 12.546}, "sites": [["K", "16c", 0, 0, 0], ["Zn", "8b", 0.375, 0.375, 0.375], ["C", "32e", 0.2829, 0.2829, 0.2829], ["N", "32e", 0.2294, 0.2294, 0.2294]], "relaxed_in": "MS2", "starting_structure": "a calculated one from the Materials Project"}, "notes_on_the_results": {"notes": ["Elastic constants in GPa (atoms relaxed under strains of about 1%): C₁₁ = 26.0, C₁₂ = 14.6, C₄₄ = 3.8.", "A polycrystal, by Hill's mean: bulk modulus 18.4 GPa, shear modulus 4.5 GPa, Young's modulus 12.4 GPa, Poisson's ratio 0.39."]}, "run_times": {"this_calculation": ["The learned potential PET-OMat, finite-difference Hessian to precondition DFT's relaxation, 3 runs (22 atoms): 8 to 11 s each on 4 vCPUs, summing to 28 s.", "VASP, MS2 relaxation in a fixed cell for the elastic constants, 3 runs (22 atoms, 4×4×4 k-mesh): from 12 min (2 steps) to 48 min (7 steps) on 16 vCPUs (AMD EPYC), summing to 1.8 h.", "Together these used 28 vCPU-hours."]}}